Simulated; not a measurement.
{"formula": "ScHfZnIn", "space_group": "P4mm", "property": "magnetic moments under pressure", "method": {"name": "r²SCAN, from cells of slightly less and more volume with the shape and atoms relaxed, at 0 K", "program": "dft", "known_error": "In our tests of r²SCAN on three strongly magnetic metals, the net moment's fall with pressure was within 12% of the measured one in two of them, but three times too small in YFe₂, and in 29 crystals whose d ln m/d ln V was 1 or more, another meta-GGA found no magnetic order in half, and typically differed by a factor of two in the rest."}, "notes": ["The values leave out spin–orbit coupling."], "caution": "The crystal's structure or ground state is in some doubt; see the notes after the results.", "structure": {"cell": {"a": 3.163, "c": 7.942}, "sites": [["Sc", "1a", 0, 0, 0], ["Hf", "1a", 0, 0, 0.4574], ["Zn", "1b", 0.5, 0.5, 0.233], ["In", "1b", 0.5, 0.5, 0.7294]], "relaxed_in": "r²SCAN", "starting_structure": "a calculated one from the Alexandria database"}, "values": {"log_moment_slope_with_log_volume": 1.65, "hydrostatic_bulk_modulus_GPa": 93.1}, "ground_state": {"method": "r²SCAN", "program": "dft", "energy_above_hull_meV_per_atom": 65, "magnetic_order": "ferromagnetic", "kind_of_order_is_decided_in_this_method": false}, "notes_on_the_results": {"notes": ["With 2% less and more volume (steps of 0.02 in ln V), and the shape and atoms relaxed, in the same magnetic order, the pressure changes by +1.94 and −1.78 GPa, which is a bulk modulus of 93.1 GPa. Each 1% of volume changes a by 0.32% and c by 0.36%.", "The integral of the spin density's size, which is 0.11 μB per atom, changes by −3.16% when squeezed and by +3.44% when stretched, so d ln m/d ln V is 1.65. The net moment changes by 0.000 and +0.001 μB per formula unit.", "The remaining notes are on the crystal's structure and ground state.", "The magnetic order is undecided, since the lowest states are too close to rank with confidence. DFT often gives a metal weak moments that the real one lacks, so this one's may not be real."]}, "run_times": {"this_property": ["r²SCAN relaxation in a fixed cell, 7 runs (4 atoms, 2,700 k-points, spin-polarised): from 13 s to 43 s (both of those: 2 steps) on 16 vCPUs, summing to 3.1 min."]}}